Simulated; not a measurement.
{"formula": "Y2InCl7", "space_group": "Pnma", "property": "band gap", "method": {"name": "HSE06, without phonons or spin–orbit coupling, but for the values that name the coupling", "program": "dft"}, "notes": ["HSE06's band edges were sought on its k-mesh, at points where the ground state's bands lie at or near their edges, and where its own levels pointed to a narrower gap. So a place that symmetry doesn't fix is usually taken from those bands, and is only rough.", "Coordinates of k are in the reciprocal axes of the conventional cell."], "structure": {"cell": {"a": 12.439, "b": 6.867, "c": 12.61}, "sites": [["Y", "4c", 0.2336, 0.25, 0.0337], ["Y", "4c", 0.2488, 0.25, 0.3354], ["In", "4c", 0.039, 0.25, 0.6987], ["Cl", "4c", 0.4005, 0.25, 0.1812], ["Cl", "8d", 0.1113, 0.0098, 0.9139], ["Cl", "8d", 0.1268, 0.0084, 0.4539], ["Cl", "8d", 0.1696, 0.0026, 0.1871]], "relaxed_in": "r²SCAN+rVV10", "starting_structure": "a measured one from the Crystallography Open Database"}, "values": {"band_gap_eV": 4.7, "gap_type": "indirect", "valence_top_at": "near k = (0.06, 0.44, 0.44)", "conduction_bottom_at": "Γ", "least_direct_gap_eV": 4.84, "least_direct_gap_at": "Γ", "band_gap_with_spin_orbit_eV": 4.69}, "ground_state": {"method": "r²SCAN+rVV10", "program": "dft", "energy_above_hull_meV_per_atom": 0, "band_gap_eV": 4.0, "magnetic_order": "none"}, "notes_on_the_results": {"notes": ["The gap with spin–orbit coupling is HSE06's, less the 0.01 eV that the coupling takes from the gap in r²SCAN on this structure."], "on_the_method": {"known_error": "In our tests on ten ionic halides to which it gave 4 to 6 eV, HSE06 was 1.1 to 2.6 eV narrower than the measured band gap."}}, "run_times": {"this_property": ["HSE06 single point with band energies (40 atoms, 4 k-points, bands at 7 k-points): 39 s on 32 vCPUs (AMD EPYC).", "r²SCAN single point (40 atoms, 8 k-points): 14 s on 4 vCPUs (AMD EPYC).", "r²SCAN single point (40 atoms, 54 k-points): 13 s on 16 vCPUs (AMD EPYC).", "r²SCAN single point with band energies, 3 runs (40 atoms, 8 k-points): from 15 s (bands at 16 k-points) to 27 s (bands at 47 k-points) on 16 vCPUs (AMD EPYC), summing to 65 s.", "r²SCAN+SOC single point with band energies (40 atoms, 8 k-points, with a search for the band edges over many further k-points): 48 s on 16 vCPUs (AMD EPYC).", "Together these used 55 vCPU-minutes.", "Of these, the runs added for a study of the band edges with spin–orbit coupling (methods run: r²SCAN, r²SCAN+SOC) used 35 vCPU-minutes.", "A calculation may also rest on runs that weren't added for it."]}}